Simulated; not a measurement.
{"formula": "YRh4Si2", "space_group": "Pnma", "property": "orbital make-up of the electronic states", "method": {"name": "r²SCAN, with Löwdin's projections of the states", "program": "our DFT code", "known_error": "In our tests on 61 crystals, our DFT code and VASP agreed within 0.05 eV on a centre and 1 point on a share nine times in ten, but another choice of orbitals often changes a share by 10 to 60% of itself, and typically moves a centre by 0.1 eV, or by 0.3 for an early metal's d and 0.7 for a metal's p."}, "notes": ["Our DFT code projects the states on free atoms' orbitals, made orthogonal by Löwdin's method, and our own script averages over energy, so counts and shares are approximate.", "A shell's centre is the mean energy of the middle 80% of its filled states, over all its element's atoms, and its marks are the means around their 10% and 90% points. Its count includes its share of the bonds, so a formally empty shell has one too.", "Energies are from the Fermi level, and states are counted down to −12 eV, or −17 for Y 4d and Si 3p. A shell may have gaps between its marks, so its centre is a mean and needn't be a level. Weight in a distant band can pull a mark far out, and the centre too.", "Densities of states are of both spins, and are converged to about 5%, except beside narrow peaks and in dips. Those at the Fermi level are averaged over about 0.1 eV, so beside a steep edge they take in its tail.", "The rest of the states lies in shells that aren't named, such as most elements' outer s, or in no orbital, as between the atoms. Most metals' empty p shells aren't projected on, so their neighbours' counts and shares take in part of that weight.", "The d shell of Y is wide enough to take in part of the neighbours' states, so its weight in the filled states and at the Fermi level can be too high."], "structure": {"cell": {"a": 11.206, "b": 4.091, "c": 9.035}, "sites": [["Y", "4c", 0.1757, 0.25, 0.1492], ["Rh", "4c", -0.0002, 0.25, 0.8852], ["Rh", "4c", 0.1544, 0.25, 0.4933], ["Rh", "4c", 0.2308, 0.25, 0.8185], ["Rh", "4c", 0.4411, 0.25, 0.1734], ["Si", "4c", 0.3637, 0.25, 0.412], ["Si", "4c", 0.442, 0.25, 0.8841]], "relaxed_in": "r²SCAN", "starting_structure": "a calculated one from the Materials Cloud three-dimensional crystals database, as copied in the data set Massive Atomic Diversity"}, "values": {"filled_shells": {"Y 4d": {"electrons_per_atom": 2.0, "centre_eV": -3.17, "lower_mark_eV": -7.2, "upper_mark_eV": -0.7}, "Rh 4d": {"electrons_per_atom": 8.4, "centre_eV": -2.81, "lower_mark_eV": -5.1, "upper_mark_eV": -1.0}, "Si 3p": {"electrons_per_atom": 2.7, "centre_eV": -4.31, "lower_mark_eV": -6.0, "upper_mark_eV": -1.3}}, "states_at_the_fermi_level_per_eV_per_atom": 0.35, "mean_states_per_eV_per_atom_in_ranges_from_the_fermi_level": {"−1.5 to 0 eV": 0.78, "−0.3 to 0 eV": 0.53, "0 to 0.3 eV": 0.24, "0 to 1.5 eV": 0.39}, "shares_at_the_fermi_level_percent": {"Rh 4d": 69, "Si 3p": 13, "Y 4d": 9, "the rest": 10}, "states_at_the_fermi_level_per_eV_per_atom_of_its_element": {"Y 4d": 0.22, "Rh 4d": 0.42, "Si 3p": 0.16}}, "ground_state": {"method": "r²SCAN", "program": "our DFT code", "energy_above_hull_meV_per_atom": 8, "magnetic_order": "none"}, "notes_on_the_results": {"notes": ["Within 1.5 eV of the Fermi level the density of states, per eV and atom and averaged over about 0.1 eV, is highest (1.25) at the lower end of that range. Within 1.5 eV of the Fermi level it is lowest (0.21) at +0.20 eV."]}, "run_times": {"this_property": ["Our DFT code, r²SCAN single point with density of states (28 atoms, 144 k-points, 768-point k-mesh for the density of states): 2.1 min on 16 vCPUs (AMD EPYC)."]}}